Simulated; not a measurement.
{"formula": "SrAlOsO5", "space_group": "C2/c", "property": "relaxed structure and formation energy", "method": {"name": "r²SCAN", "program": "dft", "known_error": "On oxides and halides in our tests, it missed measured formation enthalpies by 0.07 eV per atom and volumes by 1% on average. Its competing phases and elements may have used any of our builds. Put on one zero, their energies agreed within 0.13 meV per atom in nine of ten, but about one magnetic run in fifty ended in another state."}, "notes": ["A learned potential took the relaxation's first steps, and DFT finished it. No distortion of lower symmetry was looked for, except any that an order of spins or orbitals brings, so the crystal may be unstable against one.", "The values with spin–orbit coupling rest on a further run, with no atom moved and the spins started along c. All the others leave it out.", "The hull is built from a list of measured and predicted phases of these elements, in the same method. Most of those were relaxed by a learned potential and then loosely by DFT, which in a few left the potential's cell as it was.", "In our tests the cohesive energies of 22 transition metals missed by 0.4 eV per atom on average, and a compound carries its elements' errors in proportion.", "A label such as O1 counts that element's sites, in the structure's order.", "The formation energy is relative to fcc Sr (ferromagnetic in r²SCAN, unlike the real metal; the moments lower that metal by about 8 meV per Sr atom), fcc Al, hcp Os and O₂ molecules.", "Our list of phases has no other structure of this formula, so none was compared.", "Its gap is called direct or indirect in the zone of the magnetic cell, which is twice as large as the crystal's primitive cell and folds its bands.", "With spin–orbit coupling a gap in r²SCAN is usually too narrow, so it needn't be nearer the real one than the gap without.", "The magnetic orders were compared without spin–orbit coupling, which is strong on Os, and can change which is lowest.", "r²SCAN can choose the wrong magnetic order, or give one to a crystal that really has none."], "caution": "Some of these results are doubtful; see the notes after them.", "values": {"formation_energy_eV_per_atom": -2.405, "energy_above_hull_meV_per_atom": 14, "cohesive_energy_eV_per_atom": 5.87, "band_gap_eV": 1.28, "gap_is_direct": false, "least_direct_gap_eV": 1.41, "density_g_per_cm3": 6.25, "volume_Å3_per_atom": 12.77, "magnetic_order": "antiferromagnetic", "kind_of_order_is_decided_in_this_method": true, "net_moment_μB_per_formula_unit": 0.0, "formation_energy_with_spin_orbit_eV_per_atom": -2.408, "band_gap_with_spin_orbit_eV": 0.96, "dimensions_of_bonding": 3, "is_polar": false, "nearest_neighbours_Å": {"Al–O": 1.77, "Os–O": 1.89, "Sr–O": 2.51}, "neighbours": {"Sr": "9 O (7 at 2.51 to 2.65 and 2 at 3.39 Å) and 1 Al at 3.24 Å [2 more O at 3.66 Å]", "Al": "4 O at 1.77 Å [AlO₄ tetrahedron, angles 102 to 113°]", "Os": "6 O (2 at 1.89, 2 at 1.97 and 2 at 1.99 Å) [OsO₆ octahedron]", "O1": "2 Os at 1.89 Å (148° apart) and 1 Sr at 2.51 Å", "O2": "1 Al at 1.77 Å, 1 Os at 1.99 Å (Al–O–Os 126°) and 2 Sr at 2.52 and 2.65 Å", "O3": "1 Al at 1.77 Å, 1 Os at 1.97 Å (Al–O–Os 145°) and 2 Sr at 2.53 and 3.39 Å"}, "shortest_distances_of_other_pairs_Å": {"Al–Os": 3.35, "Sr–Os": 3.47, "Os–Os": 3.64, "Al–Al": 3.96}, "lowest_mixture_of_other_formulas": [{"formula": "Sr4Os6O19", "space_group": "I23", "share_of_atoms": 0.483, "formation_energy_eV_per_atom": -1.815, "structure_is_from": "Alexandria"}, {"formula": "SrAl12O19", "space_group": "P6_3/mmc", "share_of_atoms": 0.267, "formation_energy_eV_per_atom": -3.321, "structure_is_from": "the Materials Project"}, {"formula": "Sr2AlOsO6", "space_group": "Fm-3m", "share_of_atoms": 0.25, "formation_energy_eV_per_atom": -2.626, "structure_is_from": "Alexandria"}], "energy_above_that_mixture_meV_per_atom": 14}, "structure": {"cell": {"a": 6.801, "b": 9.077, "c": 7.278, "beta": 114.54}, "sites": [["Sr", "4e", 0, 0.3332, 0.25], ["Al", "4e", 0, 0.6901, 0.25], ["Os", "4a", 0, 0, 0], ["O", "4e", 0, 0.0573, 0.25], ["O", "8f", 0.0963, 0.2021, 0.6028], ["O", "8f", 0.1982, 0.4327, 0.9105]], "relaxed_in": "r²SCAN", "before_relaxation": {"source": "a calculated one from the Alexandria database", "space_group": "C2/c", "cell": {"a": 6.892, "b": 9.162, "c": 7.331, "beta": 114.62}, "sites": [["Sr", "4e", 0, 0.3319, 0.25], ["Al", "4e", 0, 0.69, 0.25], ["Os", "4a", 0, 0, 0], ["O", "4e", 0, 0.0439, 0.25], ["O", "8f", 0.0958, 0.2057, 0.5993], ["O", "8f", 0.1974, 0.4343, 0.9067]]}}, "notes_on_the_results": {"notes": ["Through its 9 O, Sr shares edges with 4 Sr, 3 Al and 4 Os, and corners with 2 Al and 2 Os. Through its 4 O, Al shares edges with 3 Sr, and corners with 2 Sr and 4 Os. Through its 6 O, Os shares edges with 4 Sr, and corners with 2 Sr, 4 Al and 2 Os (Os–O–Os 148°).", "Without a U, the gap in r²SCAN of a compound with moments on an open d shell can be several times too narrow."]}, "run_times": {"relaxation_and_ground_state": ["The learned potential PET-MAD, first guess at the structure, which DFT may not use (16 atoms): 23 s on 4 vCPUs (Intel Xeon).", "r²SCAN single point, 3 runs (16 atoms): from 10 s (48 k-points, spin-polarised) to 14 s (100 k-points, light settings) on 4 vCPUs (Intel Xeon), summing to 38 s.", "r²SCAN single point, 29 runs (spin-polarised): from 5 s (16 atoms, 96 k-points, light settings) to 2.5 min (32 atoms, 112 k-points) on 16 vCPUs, summing to 10 min.", "r²SCAN relaxation, 8 runs (spin-polarised): from 13 s (32 atoms, 24 k-points, 6 steps) to 57 s (16 atoms, 504 k-points, 5 steps) on 16 vCPUs (Intel Xeon), summing to 4.4 min.", "r²SCAN single point with band energies, 3 runs (32 atoms, spin-polarised): from 26 s (20 k-points, bands at 12 k-points) to 47 s (96 k-points, bands at 71 k-points) on 16 vCPUs (Intel Xeon), summing to 1.7 min.", "r²SCAN+SOC single point with band energies, 2 runs (32 atoms, 20 k-points): 36 s (bands at 12 k-points) and 68 s (with a search for the band edges over many further k-points) on 16 vCPUs (Intel Xeon).", "Together these used 4.9 vCPU-hours."]}}